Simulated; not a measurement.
{"formula": "Sc3Pd2Al3", "space_group": "P-62m", "property": "optical response and colour of a metal", "method": {"name": "r²SCAN", "program": "dft", "known_error": "In our tests on 21 metals, its reflectance near 633 nm missed the measured one by 4 percentage points in the median, but by 19 to 28 in copper, TiN and AuAl₂, and in an earlier test by 38 in VN."}, "notes": ["The spectrum is that of independent particles, without local fields or spin–orbit coupling. The free electrons' damping isn't calculated, but taken as 0.1 eV. The transitions between bands are smeared by 0.1 eV, and their lifetimes, which would smooth peaks and dips, are left out.", "A reflectance is a flat surface's at normal incidence, and the colour is that of its mirror reflection in daylight. They and ε are means over polarisations. The film is free-standing and has that mean ε, and the sunlight is AM1.5G. The sphere is far smaller than the wavelength, and a value for a range is a mean over photon energy.", "The lowest plasmon is taken as the first energy at which ε₁ rises through zero with an ε₂ under 2, or under 5 if that zero is sharp. The strongest peak of energy loss can lie far higher. Over 8 eV ε₁ often grazes zero, so the plasmon can be many eV wide, and another zero could have counted. Its energy hasn't been tested against measurement."], "structure": {"cell": {"a": 7.121, "c": 3.367}, "sites": [["Sc", "3f", 0.4135, 0, 0], ["Pd", "2d", "1/3", "2/3", 0.5], ["Al", "3g", 0.7705, 0, 0.5]], "relaxed_in": "r²SCAN", "starting_structure": "a calculated one from the Alexandria database"}, "values": {"unscreened_plasma_energy_of_free_electrons_eV": 3.9, "least_unscreened_plasma_energy_over_polarisations_eV": 2.81, "polarisation_of_plasmon_and_onset": "along c", "lowest_plasmon_eV": 12.99, "interband_onset_eV": null, "reflectance_percent": {"450 nm": 53, "550 nm": 58, "633 nm": 58, "650 nm": 58}, "permittivity_at_633_nm": {"ε1": -5.3, "ε2": 19}, "interband_ε2": {"0.5 eV": 60, "0.75 eV": 49, "1 eV": 51, "1.25 eV": 36, "1.5 eV": 29, "2 eV": 19, "3 eV": 12, "5 eV": 8.0}, "plasmonic_quality_−ε1/ε2_at_633_nm": 0.28, "colour_CIELAB": {"L*": 80, "a*": 0, "b*": 4, "C*": 4}, "sunlight_absorbed_by_an_opaque_piece_percent": 37, "daylight_through_a_10_nm_film_percent": 26, "width_of_hyperbolic_range_eV": 0.0, "absorption_of_a_small_sphere_in_water_um2_per_um3": {"400 to 700 nm": 18, "700 to 1350 nm": 4.5}, "mean_interband_ε2_from_800_to_2500_nm": 44}, "ground_state": {"method": "r²SCAN", "program": "dft", "energy_above_hull_meV_per_atom": 107, "magnetic_order": "none"}, "notes_on_the_results": {"notes": ["The free electrons' plasma energy is 3.90 eV (2.8 across c and 5.5 along c). The plasmon is given for light polarised along c, where the crystal conducts best. That polarisation's ε₁ first rises through zero at 4.01 eV, but with an ε₂ of 10 that is too damped to count as a plasmon. The lowest zero that is sharp, or has little loss, is the plasmon at 12.99 eV.", "Up to 8 eV, the mean ε₂ of the transitions between bands has a local peak of 11 at 4.6 eV. For light polarised along c, the ε₂ of the transitions between bands is already over 1 at 0.3 eV, the lowest energy that is looked at, so no onset is given. A clear window, in which it stays under 1 just above the plasmon, is looked for only where the plasmon lies under 5 eV.", "At 633 nm, depending on the polarisation, it reflects 61% across c and 54% along c, a contrast of 7 points.", "The absorption of a small sphere of it in water has no strong, clear peak between 0.5 and 5 eV, but rises to 60 μm² per μm³ by 5 eV. The sphere's plasmon needs ε₁ near −3.5 and a small ε₂.", "From 4.20 eV to 4.65 eV, ε₁ is negative for one polarisation and positive for another, and that is the widest of several such stretches. But to count as hyperbolic it has to be larger in size than ε₂ in both, and no such range is 0.05 eV wide. Within that stretch it comes nearest at 4.48 eV, where ε is 1.0 + 8.9i across c and −3.6 + 12i along c."]}, "run_times": {"this_property": ["r²SCAN single point with independent-particle optics (8 atoms, 468 k-points, 110 bands, k·p interpolation between the k-points): 91 s on 4 vCPUs (Intel Xeon)."]}}